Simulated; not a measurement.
{"formula": "Dy2Ni3Si5", "space_group": "Ibam", "property": "orbital make-up of the electronic states", "method": {"name": "r²SCAN, with Löwdin's projections of the states", "program": "our DFT code", "known_error": "In our tests on 61 crystals, our DFT code and VASP agreed within 0.05 eV on a centre and 1 point on a share nine times in ten, but another choice of orbitals often changes a share by 10 to 60% of itself, and typically moves a centre by 0.1 eV, or by 0.3 for an early metal's d and 0.7 for a metal's p."}, "notes": ["Our DFT code projects the states on free atoms' orbitals, made orthogonal by Löwdin's method, and our own script averages over energy, so counts and shares are approximate.", "A shell's centre is the mean energy of the middle 80% of its filled states, over all its element's atoms, and its marks are the means around their 10% and 90% points. Its count includes its share of the bonds, so a formally empty shell has one too.", "Energies are from the Fermi level, and states are counted down to −12 eV, or −17 for Dy 5d and Si 3p. A shell may have gaps between its marks, so its centre is a mean and needn't be a level. Weight in a distant band can pull a mark far out, and the centre too.", "Densities of states are of both spins, and are converged to about 5%, except beside narrow peaks and in dips. Those at the Fermi level are averaged over about 0.1 eV, so beside a steep edge they take in its tail.", "The rest of the states lies in shells that aren't named, such as most elements' outer s, or in no orbital, as between the atoms. Most metals' empty p shells aren't projected on, so their neighbours' counts and shares take in part of that weight.", "The d shell of Dy is wide enough to take in part of the neighbours' states, so its weight in the filled states and at the Fermi level can be too high.", "The remaining notes are on the crystal's structure and ground state.", "Dy is calculated as trivalent, with its 4f electrons held in the core, so their moment and levels are left out. Its PAW file is pslibrary's, regenerated with an added f projector that was set by agreement with VASP."], "structure": {"cell": {"a": 9.528, "b": 11.047, "c": 5.62}, "sites": [["Dy", "8j", 0.2366, 0.3691, 0], ["Ni", "4a", 0, 0, 0.25], ["Ni", "8j", 0.1132, 0.6337, 0], ["Si", "4b", 0.5, 0, 0.25], ["Si", "8g", 0, 0.2353, 0.25], ["Si", "8j", 0.1509, 0.1077, 0]], "relaxed_in": "r²SCAN", "starting_structure": "a calculated one from the Materials Project"}, "values": {"filled_shells": {"Dy 5d": {"electrons_per_atom": 2.5, "centre_eV": -3.38, "lower_mark_eV": -8.7, "upper_mark_eV": -0.7}, "Ni 3d": {"electrons_per_atom": 8.9, "centre_eV": -2.86, "lower_mark_eV": -4.4, "upper_mark_eV": -1.5}, "Si 3p": {"electrons_per_atom": 2.9, "centre_eV": -4.32, "lower_mark_eV": -8.6, "upper_mark_eV": -1.3}}, "states_at_the_fermi_level_per_eV_per_atom": 0.24, "mean_states_per_eV_per_atom_in_ranges_from_the_fermi_level": {"−1.5 to 0 eV": 0.4, "−0.3 to 0 eV": 0.27, "0 to 0.3 eV": 0.25, "0 to 1.5 eV": 0.28}, "shares_at_the_fermi_level_percent": {"Si 3p": 33, "Ni 3d": 31, "Dy 5d": 23, "the rest": 12}, "states_at_the_fermi_level_per_eV_per_atom_of_its_element": {"Dy 5d": 0.28, "Ni 3d": 0.25, "Si 3p": 0.16}}, "ground_state": {"method": "r²SCAN", "program": "our DFT code", "energy_above_hull_meV_per_atom": 0, "magnetic_order_without_4f_moments": "none"}, "notes_on_the_results": {"notes": ["Within 1.5 eV of the Fermi level the density of states, per eV and atom and averaged over about 0.1 eV, is highest (0.61) at the lower end of that range. Within 1.5 eV of the Fermi level it is lowest (0.20) at −0.40 eV."]}, "run_times": {"this_property": ["Our DFT code, r²SCAN single point with density of states (20 atoms, 7×7×7 k-mesh, 13×13×13 k-mesh for the density of states): 83 s on 16 vCPUs (AMD EPYC)."]}}